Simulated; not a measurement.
{"material": "ZrO2 with La on 3.12% of the cation sites, Sc on 3.12% of the cation sites and compensating vacancies on 1.56% of the O sites, stress-free", "series": ["ZrO2 with 1 La on cation sites, 1 X on cation sites and 1 anion vacancy, in a cell of 32 formula units, stress-free: the element X changes", "Fluorite oxides with 1 La on cation sites, 1 Sc on cation sites and 1 anion vacancy, in a cell of 32 formula units, stress-free: the host changes", "ZrO2 with 1 X on cation sites, 1 Sc on cation sites and 1 anion vacancy, in a cell of 32 formula units, stress-free: the element X changes", "ZrO2 with n La on cation sites, n Sc on cation sites and n anion vacancies, in a cell of 32 formula units, stress-free: the number n changes"], "method": "Plane-wave PAW DFT in our DFT code, with static nuclei, in a neutral periodic cell of 32 formula units, Zr30LaScO63. Structures were searched with the learned potential PET-MAD, which also proposed the steps, and relaxed on r²SCAN+rVV10's forces at the k-point (¼, ¼, ¼). Values in r²SCAN, PBEsol and LDA are each relaxed again in that functional, on its own lattice, and HSE06's are single points on the r²SCAN+rVV10 structures. Energies, gaps and charges are taken on four k-points that include Γ, after a search for lower electronic states, which also tries spin in the main method, and in the others if the gap is narrow. A gap is between the last filled and the first empty level there, a defect's included. The smooth cutoff is centred at 570 eV, or 510 eV in HSE06. The cell's edges are free and its angles held. The polar phase's long axis is a, its polar and spacer layers alternate along b, and its polar axis is c. Space groups are those of the pure oxides. The starting state was tested for a plateau by relaxing its atoms further, towards 0.001 eV/Å, and then its cell if they moved, and any fall of over 0.5 meV per formula unit was kept. The reversed states and any minimum on a route weren't tested so. The cations are in one fixed quasi-random arrangement. Coordinations are Hoppe's effective ones, with their weighted bond lengths. The dopants' and vacancies' sites aren't searched again in the reversed state, so it can differ in energy. Uniform reversal is a climbing elastic band on which the rows of anions along c are held in step, as is the ions' net shift along a and b. The atoms are otherwise free. A barrier is its top over the starting state. That top wasn't tested for a second unstable direction, so a lower way may lie beside it. The polarisation is half the charge that a reversal moves along c, by Berry phases. Those phases, and the images' and the reversed state's energies, are at (¼, ¼, ¼). The steepest slope is the field along c at which the band's own path would run downhill throughout. Nothing is relaxed in a field, so it only estimates the intrinsic coercive field. Real films switch by nuclei and moving walls, at lower fields. The free path holds no atoms, and its barrier depends on the cell's size. It was searched with PET-MAD, on which its way between the saddles rests. The other methods have only the saddle that is highest in the main one.", "known_errors": ["The checks against measurements give mean differences, for r²SCAN+rVV10 unless another method is named. Our marks were set beforehand. A value's is in brackets, and changes between compositions or stresses have to be within 50% of their size, with 80% going the right way.", "The polarisation by the tetragonal route, against spontaneous ones inferred from Y-doped HfO2 films: 12% off on 3 values (mark 20%). This met our marks.", "That polarisation, against √3 times the remanent one of (111) HfO2 films with Ce, Y or Zr: 2.1 times as large on 5 values (mark 20%); the changes are 46% off; 2 of 2 go the right way. This missed our marks. A remanent value counts only the part of a film that is polar and switches.", "The steepest slope of a uniform reversal's energy against its polarisation, on the route where it's least, against the coercive fields along c of (111) HfO2 films with Ce, Y or Zr: 7.7 times as large on 5 values (mark 50%). This missed our marks. Films switch by nuclei and moving walls.", "Barriers have no measured values. Other dopants weren't checked, nor the effects of vacancies or strain.", "VASP's r²SCAN+rVV10 differs by 4% on 22 barriers (of 74 meV per formula unit on average).", "In undoped crystals, on 24 barriers (of 106 meV per formula unit on average), the differences from the RPA are 5% for r²SCAN+rVV10, 7% for r²SCAN, 5% for PBEsol, 9% for LDA and 12% for HSE06.", "The free path is searched twice, the second time harder, and the lower sound one is kept. ", "Our DFT code warns that the Berry phases' mesh is coarse, but 2×2×4 k-points changed 15 polarisations by 0.3% at most.", "Another quasi-random arrangement of the dopants changed 48 uniform barriers by 11% on average, and 37 meV per formula unit at most."], "doubts": ["Some of these results are doubtful; see the notes after them."], "starting_state": {"r²SCAN+rVV10": {"a_b_c_A": [5.278, 5.067, 5.105], "volume_per_cation_site_A3": 34.13, "by_element": {"La": {"coordination": 6.3, "bond_A": 2.398, "bader_charge_e": 2.12}, "Zr": {"coordination": 6.6, "bond_A": 2.143, "bader_charge_e": 2.69}, "Sc": {"coordination": 6.7, "bond_A": 2.172, "bader_charge_e": 2.14}, "O": {"coordination": 3.4, "bond_A": 2.146, "bader_charge_e": -1.35}}, "mean_anion_shifts_from_fluorite_A": {"tetragonal_along_a": 0.349, "polar_along_c": 0.279, "antipolar_along_c": 0.276}}, "gap_eV": {"r²SCAN+rVV10": 3.8, "HSE06": 4.85}}, "uniform_reversal": {"by the tetragonal structure": {"motion": "The threefold oxygens go back through their fluorite sites, and the same layers end polar.", "barrier_meV_per_formula_unit": {"r²SCAN+rVV10": 36.0, "r²SCAN": 33.8, "PBEsol": 33.2, "HSE06": 32.0}, "polarisation_uC_per_cm2": {"r²SCAN+rVV10": 48.1, "r²SCAN": 46.2, "PBEsol": 48.7, "LDA": 50.3}, "steepest_slope_as_a_field_there_and_back_MV_per_cm": {"r²SCAN+rVV10": [8.6, 4.6], "r²SCAN": [8.5, 4.6], "PBEsol": [8.9, 4.7], "LDA": [8.2, 6.8]}, "reversed_state's_energy_meV_per_formula_unit": {"r²SCAN+rVV10": 23.2, "r²SCAN": 21.1, "PBEsol": 19.9, "LDA": 21.4}, "r²SCAN+rVV10": {"tetragonal_minimum": "yes", "anions'_mean_travel_against_the_cations_A": 0.529, "effective_charge_of_an_anion_over_that_travel_e": -1.97, "images": {"charge_switched_uC_per_cm2": [0.0, 6.6, 12.8, 19.2, 26.0, 37.5, 48.7, 58.4, 67.2, 76.0, 82.9, 89.7, 96.2], "energy_meV_per_formula_unit": [0.0, 5.7, 16.7, 25.5, 28.5, 22.0, 14.4, 20.2, 31.0, 35.9, 33.3, 26.9, 23.2], "largest_force_left_eV_per_A": 0.04}}, "top": {"r²SCAN+rVV10": {"a_b_c_A": [5.249, 5.105, 5.114], "volume_per_cation_site_A3": 34.26, "by_element": {"La": {"coordination": 6.6, "bond_A": 2.376, "bader_charge_e": 2.13}, "Zr": {"coordination": 6.4, "bond_A": 2.139, "bader_charge_e": 2.69}, "Sc": {"coordination": 6.3, "bond_A": 2.144, "bader_charge_e": 2.13}, "O": {"coordination": 3.3, "bond_A": 2.144, "bader_charge_e": -1.35}}, "mean_anion_shifts_from_fluorite_A": {"tetragonal_along_a": 0.301, "polar_along_c": -0.133, "antipolar_along_c": -0.113}}, "gap_eV": {"r²SCAN+rVV10": 4.02, "HSE06": 5.1}}}, "with the layers changing roles": {"motion": "The spacer layers turn polar as the polar ones turn into spacers. Halfway is the Pbcn structure, or the tetragonal one where the antipolar shift vanishes.", "barrier_meV_per_formula_unit": {"r²SCAN+rVV10": 40.0, "r²SCAN": 38.0, "PBEsol": 37.6, "LDA": 35.6, "HSE06": 36.7}, "polarisation_uC_per_cm2": {"r²SCAN+rVV10": 48.1, "r²SCAN": 46.0, "PBEsol": 48.6, "LDA": 50.6}, "steepest_slope_as_a_field_there_and_back_MV_per_cm": {"r²SCAN+rVV10": [8.4, 7.3], "r²SCAN": [8.2, 7.2], "PBEsol": [7.9, 6.9], "LDA": [7.9, 6.4]}, "reversed_state's_energy_meV_per_formula_unit": {"r²SCAN+rVV10": 17.5, "r²SCAN": 15.6, "PBEsol": 16.6, "LDA": 18.7}, "antipolar_shift_near_halfway_A": {"r²SCAN+rVV10": 0.01, "r²SCAN": 0.02, "PBEsol": 0.01, "LDA": 0.01}, "r²SCAN+rVV10": {"anions'_mean_travel_against_the_cations_A": 0.529, "effective_charge_of_an_anion_over_that_travel_e": -1.96, "images": {"charge_switched_uC_per_cm2": [0.0, 5.6, 11.5, 19.2, 30.1, 33.6, 39.6, 49.1, 59.7, 67.8, 73.7, 80.2, 85.7, 91.0, 96.2], "energy_meV_per_formula_unit": [0.0, 3.8, 13.2, 25.9, 32.8, 32.2, 29.1, 24.7, 29.8, 37.5, 39.9, 36.3, 28.8, 21.0, 17.5], "largest_force_left_eV_per_A": 0.06}}, "top": {"r²SCAN+rVV10": {"a_b_c_A": [5.244, 5.107, 5.115], "volume_per_cation_site_A3": 34.25, "by_element": {"La": {"coordination": 6.5, "bond_A": 2.381, "bader_charge_e": 2.13}, "Zr": {"coordination": 6.3, "bond_A": 2.137, "bader_charge_e": 2.69}, "Sc": {"coordination": 6.2, "bond_A": 2.148, "bader_charge_e": 2.14}, "O": {"coordination": 3.2, "bond_A": 2.142, "bader_charge_e": -1.35}}, "mean_anion_shifts_from_fluorite_A": {"tetragonal_along_a": 0.3, "polar_along_c": -0.118, "antipolar_along_c": 0.118}}, "gap_eV": {"r²SCAN+rVV10": 3.99, "HSE06": 5.07}}}, "across the cation planes": {"motion": "The threefold oxygens go on through a plane of cations, by the Pbcm structure. That moves charge the opposite way to the other two routes.", "barrier_meV_per_formula_unit": {"r²SCAN+rVV10": 124.5, "r²SCAN": 135.4, "PBEsol": 128.5, "LDA": 126.3, "HSE06": 154.6}, "polarisation_uC_per_cm2": {"r²SCAN+rVV10": 65.3, "r²SCAN": 66.7, "PBEsol": 65.4, "LDA": 65.4}, "steepest_slope_as_a_field_there_and_back_MV_per_cm": {"r²SCAN+rVV10": [14.1, 14.3], "r²SCAN": [14.8, 14.8], "PBEsol": [14.6, 14.7], "LDA": [14.8, 15.1]}, "reversed_state's_energy_meV_per_formula_unit": {"r²SCAN+rVV10": -1.9, "r²SCAN": -2.1, "PBEsol": -1.9, "LDA": -1.8}, "r²SCAN+rVV10": {"anions'_mean_travel_against_the_cations_A": 0.698, "effective_charge_of_an_anion_over_that_travel_e": -2.02, "images": {"charge_switched_uC_per_cm2": [0.0, 8.0, 18.3, 31.4, 47.2, 64.6, 83.5, 99.8, 112.5, 122.7, 130.6], "energy_meV_per_formula_unit": [0.0, 6.9, 31.2, 69.9, 107.7, 124.2, 106.0, 69.0, 5.2, -1.9], "largest_force_left_eV_per_A": 0.05}}, "top": {"r²SCAN+rVV10": {"a_b_c_A": [5.308, 5.016, 5.016], "volume_per_cation_site_A3": 33.39, "by_element": {"La": {"coordination": 6.2, "bond_A": 2.414, "bader_charge_e": 2.12}, "Zr": {"coordination": 6.1, "bond_A": 2.125, "bader_charge_e": 2.67}, "Sc": {"coordination": 5.7, "bond_A": 2.123, "bader_charge_e": 2.12}, "O": {"coordination": 3.0, "bond_A": 2.115, "bader_charge_e": -1.34}}, "mean_anion_shifts_from_fluorite_A": {"tetragonal_along_a": 0.353, "polar_along_c": 0.613, "antipolar_along_c": 0.613}}, "gap_eV": {"r²SCAN+rVV10": 3.77, "HSE06": 4.77}}}}, "easiest_uniform_route": {"r²SCAN+rVV10": "by the tetragonal structure", "r²SCAN": "by the tetragonal structure", "PBEsol": "by the tetragonal structure", "HSE06": "by the tetragonal structure"}, "lowest_free_path_found": {"search": "PET-MAD relaxed 14 paths, towards 3 reversed states. The one that was kept, by its r²SCAN+rVV10 top, began as the route by the tetragonal structure, taken as a moving front. It has 2 high summits in PET-MAD, of which r²SCAN+rVV10 refined 1.", "barrier_meV_per_formula_unit": {"r²SCAN+rVV10": 30.9, "LDA": 24.7, "HSE06": 26.8}, "r²SCAN+rVV10": {"barrier_eV_per_cell": 0.99, "barrier_over_the_lowest_uniform_one": 0.86, "rows_of_oxygen_at_the_top": {"under a fifth of the way": 0, "on their way": 2, "over four fifths of the way": 6}}, "top": {"r²SCAN+rVV10": {"a_b_c_A": [5.251, 5.103, 5.115], "volume_per_cation_site_A3": 34.26, "by_element": {"La": {"coordination": 6.5, "bond_A": 2.384, "bader_charge_e": 2.13}, "Zr": {"coordination": 6.5, "bond_A": 2.141, "bader_charge_e": 2.69}, "Sc": {"coordination": 6.5, "bond_A": 2.153, "bader_charge_e": 2.14}, "O": {"coordination": 3.3, "bond_A": 2.145, "bader_charge_e": -1.35}}, "mean_anion_shifts_from_fluorite_A": {"tetragonal_along_a": 0.32, "polar_along_c": -0.18, "antipolar_along_c": -0.161}}, "gap_eV": {"r²SCAN+rVV10": 4.09, "HSE06": 5.18}}}, "changes": {"from": "ZrO2, stress-free", "the barrier to uniform reversal by the tetragonal structure, in meV per formula unit": {"r²SCAN+rVV10": -6.2, "r²SCAN": -7.0, "PBEsol": -8.3, "HSE06": -9.1, "methods_agree_on_the_sign": "yes"}, "the barrier to uniform reversal with the layers changing roles, in meV per formula unit": "Not compared, as the two cases' bands pass by different structures halfway.", "the barrier to uniform reversal across the cation planes, in meV per formula unit": {"r²SCAN+rVV10": -4.6, "r²SCAN": -7.0, "PBEsol": -6.3, "LDA": -4.4, "HSE06": -9.2, "methods_agree_on_the_sign": "yes"}, "the barrier on the lowest free path found, in meV per formula unit": {"r²SCAN+rVV10": -11.3, "LDA": -13.6, "HSE06": -14.1, "methods_agree_on_the_sign": "yes among these, but there is no value in r²SCAN and PBEsol", "note": "The two paths differ in kind, as only one has its rows in step at its top."}, "the polarisation that reverses by the tetragonal structure, in μC/cm²": {"r²SCAN+rVV10": -5.6, "r²SCAN": -5.5, "PBEsol": -5.8, "LDA": -6.1, "methods_agree_on_the_sign": "yes"}, "the polarisation that reverses across the cation planes, in μC/cm²": {"r²SCAN+rVV10": -1.2, "r²SCAN": -1.1, "PBEsol": -0.8, "LDA": -0.7, "methods_agree_on_the_sign": "yes"}}, "r²SCAN+rVV10_structure_at_the_top_by_the_tetragonal_structure": {"cell_A": [[10.498, 0.0, 0.0], [0.0, 10.21, 0.0], [0.0, 0.0, 10.228]], "fractional_positions": {"La": "0.9929 0.9983 0.0205", "Zr": "0.9970 0.0056 0.5308; 0.0084 0.2413 0.2745; 0.0095 0.2520 0.7739; 0.9906 0.5088 0.0309; 0.9948 0.4938 0.5137; 0.0065 0.7432 0.2846; 0.0242 0.7305 0.7603; 0.2563 0.0028 0.2755; 0.2625 0.0111 0.7787; 0.2396 0.2508 0.0277; 0.2421 0.2533 0.5221; 0.2684 0.5090 0.7827; 0.2354 0.7399 0.0349; 0.2497 0.7508 0.5233; 0.4886 0.0066 0.0295; 0.4891 0.0080 0.5282; 0.5021 0.2461 0.2774; 0.5099 0.2555 0.7765; 0.4861 0.5098 0.0349; 0.4901 0.5029 0.5220; 0.5070 0.7431 0.2848; 0.5175 0.7483 0.7781; 0.7527 0.0062 0.2790; 0.7426 0.0153 0.7632; 0.7360 0.2435 0.0278; 0.7440 0.2544 0.5202; 0.7557 0.5036 0.2762; 0.7652 0.5097 0.7778; 0.7348 0.7415 0.0371; 0.7548 0.7538 0.5292", "Sc": "0.2573 0.5061 0.2793", "O": "0.1443 0.1193 0.1522; 0.1041 0.1135 0.3961; 0.1493 0.1138 0.6414; 0.1159 0.1276 0.8861; 0.0726 0.3489 0.1141; 0.1537 0.3635 0.3765; 0.0849 0.3555 0.6208; 0.1749 0.3621 0.8703; 0.1367 0.6040 0.1506; 0.1071 0.6205 0.4055; 0.1562 0.6190 0.6527; 0.1160 0.6150 0.9009; 0.0948 0.8447 0.1410; 0.1650 0.8611 0.3791; 0.0954 0.8571 0.6227; 0.1518 0.8647 0.8773; 0.3903 0.1379 0.1524; 0.3535 0.1315 0.4022; 0.3967 0.1384 0.6530; 0.3585 0.1404 0.9034; 0.3312 0.3985 0.1221; 0.4064 0.3853 0.3811; 0.3356 0.3951 0.6270; 0.4254 0.4037 0.8741; 0.3872 0.6443 0.1495; 0.3603 0.6346 0.3989; 0.4083 0.6394 0.6484; 0.3633 0.6456 0.8993; 0.3302 0.9008 0.1154; 0.4129 0.8912 0.3776; 0.3423 0.8945 0.6263; 0.4259 0.9011 0.8678; 0.6371 0.1090 0.1466; 0.6035 0.1174 0.3959; 0.6414 0.1309 0.6424; 0.6028 0.1209 0.8961; 0.5795 0.3541 0.1237; 0.6567 0.3625 0.3761; 0.5890 0.3718 0.6293; 0.6764 0.3593 0.8710; 0.6335 0.6111 0.1570; 0.6103 0.6184 0.4067; 0.6598 0.6347 0.6581; 0.6127 0.6193 0.9058; 0.5790 0.8540 0.1286; 0.6621 0.8616 0.3859; 0.6018 0.8808 0.6407; 0.6909 0.8693 0.8881; 0.8772 0.1466 0.1567; 0.8550 0.1273 0.4044; 0.8948 0.1336 0.6480; 0.8516 0.1353 0.8902; 0.8245 0.4044 0.1108; 0.9043 0.3836 0.3708; 0.8359 0.3931 0.6223; 0.9270 0.4090 0.8638; 0.8880 0.6356 0.1536; 0.8553 0.6282 0.4009; 0.9075 0.6257 0.6426; 0.8680 0.6604 0.8971; 0.8308 0.8834 0.1387; 0.9090 0.8809 0.3947; 0.8562 0.8810 0.6599"}}, "notes_on_the_results": {"doubts": ["In r²SCAN and PBEsol no saddle was found near the free path's top, so it has no value there."]}, "run_times": ["tighter r²SCAN+rVV10 relaxations of the phases in our DFT code, 12 runs (95 atoms): 58 to 94 s each on 8 vCPUs (AMD EPYC 9755, Intel Xeon 6975P-C, Intel Xeon Platinum 8488C).", "one route's r²SCAN+rVV10 relaxations and elastic bands in our DFT code, with starts and steps from PET-MAD, 3 runs (95 atoms): 710 to 1,514 s each on 8 vCPUs (AMD EPYC 9755).", "a search for paths with PET-MAD, and its r²SCAN+rVV10 saddles in our DFT code, 2 runs (95 atoms): 968 to 1,149 s each on 16 vCPUs (Intel Xeon 6975P-C).", "r²SCAN+rVV10 single points in our DFT code, with a search for lower electronic states and Bader charges (95 atoms): 1,615 s on 8 vCPUs (AMD EPYC 9755).", "the phases, bands and saddle relaxed again in r²SCAN, in our DFT code, with steps from PET-MAD (95 atoms): 2,074 s on 8 vCPUs (AMD EPYC 9755).", "tighter r²SCAN relaxations of the phases in our DFT code (95 atoms): 255 s on 8 vCPUs (AMD EPYC 9755).", "r²SCAN single points in our DFT code, with a search for lower electronic states (95 atoms): 611 s on 8 vCPUs (AMD EPYC 9755).", "the phases, bands and saddle relaxed again in PBEsol, in our DFT code, with steps from PET-MAD (95 atoms): 1,559 s on 8 vCPUs (AMD EPYC 9755).", "tighter PBEsol relaxations of the phases in our DFT code (95 atoms): 146 s on 8 vCPUs (AMD EPYC 9755).", "PBEsol single points in our DFT code, with a search for lower electronic states (95 atoms): 120 s on 8 vCPUs (AMD EPYC 9755).", "the phases, bands and saddle relaxed again in LDA, in our DFT code, with steps from PET-MAD (95 atoms): 1,362 s on 8 vCPUs (AMD EPYC 9755).", "tighter LDA relaxations of the phases in our DFT code (95 atoms): 173 s on 8 vCPUs (AMD EPYC 9755).", "LDA single points in our DFT code, with a search for lower electronic states (95 atoms): 151 s on 8 vCPUs (AMD EPYC 9755).", "HSE06 single points in our DFT code, with a search for lower electronic states (95 atoms): 58 s on one H100.", "r²SCAN+rVV10 single points in our DFT code, with a search for lower electronic states and Berry phases (95 atoms): 2,178 s on 8 vCPUs (Intel Xeon 6975P-C).", "r²SCAN single points in our DFT code, with a search for lower electronic states and Berry phases (95 atoms): 2,419 s on 8 vCPUs (AMD EPYC 9755).", "PBEsol single points in our DFT code, with a search for lower electronic states and Berry phases (95 atoms): 626 s on 8 vCPUs (AMD EPYC 9755).", "LDA single points in our DFT code, with a search for lower electronic states and Berry phases (95 atoms): 460 s on 8 vCPUs (AMD EPYC 9755).", "r²SCAN+rVV10 single points in our DFT code, with a search for lower electronic states, 2 runs (95 atoms): 240 to 263 s each on 8 vCPUs (AMD EPYC 9755, Intel Xeon 6975P-C)."]}